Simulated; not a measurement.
{"formula": "RbAmSe4", "space_group": "P4/nbm", "property": "orbital make-up of the electronic states", "method": {"name": "r²SCAN+rVV10, with Löwdin's projections of the states", "program": "our DFT code", "known_error": "In our tests on 61 crystals, our DFT code and VASP agreed within 0.05 eV on a centre and 1 point on a share nine times in ten, but another choice of orbitals often changes a share by 10 to 60% of itself, and typically moves a centre by 0.1 eV, or by 0.3 for an early metal's d and 0.7 for a metal's p."}, "notes": ["Our DFT code projects the states on free atoms' orbitals, made orthogonal by Löwdin's method, and our own script averages over energy, so counts and shares are approximate.", "A shell's centre is the mean energy of the middle 80% of its filled states, over all its element's atoms, and its marks are the means around their 10% and 90% points. Its count includes its share of the bonds, so a formally empty shell has one too.", "Energies are from the Fermi level, and states are counted down to −12 eV, or −17 for Rb 4p, Am 6d and Se 4p. A shell may have gaps between its marks, so its centre is a mean and needn't be a level. Weight in a distant band can pull a mark far out, and the centre too.", "In reality the 5f states of Am are much changed by spin–orbit coupling and by correlation, which are left out, so their figures are only a rough guide.", "Densities of states are of both spins, and are converged to about 5%, except beside narrow peaks and in dips. Those at the Fermi level are averaged over about 0.1 eV, so beside a steep edge they take in its tail.", "The empty d shell of Rb isn't projected on, though those of Ca, Sr and Ba are. So the other atoms' figures take in part of that weight, and can read up to about a fifth higher than they would beside one of those three.", "The rest of the states lies in shells that aren't named, such as most elements' outer s, or in no orbital, as between the atoms. Most metals' empty p shells aren't projected on, so their neighbours' counts and shares take in part of that weight.", "The d shell of Am is wide enough to take in part of the neighbours' states, so its weight in the filled states and at the Fermi level can be too high.", "These states are calculated without spin–orbit coupling, which would split Rb 4p and Se 4p.", "The remaining notes are on the crystal's structure and ground state.", "Nearly all the compounds of Am from which the hull is built are copies of like elements' compounds, so a missing competing phase is likelier than usual.", "A partly filled 5f shell has several states in r²SCAN, and a calculation can end in one that is up to 0.1 eV per atom above the lowest, with another gap and another ranking of the magnetic orders. In our tests against measurement, r²SCAN bound trivalent americium too weakly, by about 0.8 eV for each Am atom, and tetravalent by 0.4. So it can make americium divalent where it really isn't.", "The ground state's moments on americium are the spins alone, without the orbital moments that spin–orbit coupling brings. In trivalent americium, the usual kind, the orbital moment cancels the spin, so americium may really have no moment.", "r²SCAN puts the filled 5f levels of americium too high and the empty ones too low, which can close a gap, and then makes its magnetic order unreliable.", "r²SCAN+rVV10 can give a metal moments that are too large, or that the real one lacks, and can choose the wrong order."], "caution": "The crystal's structure or ground state is in some doubt; see the notes after the results.", "values": {"filled_shells": {"Rb 4p": {"electrons_per_atom": 6.0, "centre_eV": -11.04, "lower_mark_eV": -11.4, "upper_mark_eV": -10.9}, "Am 6d": {"electrons_per_atom": 2.0, "centre_eV": null, "lower_mark_eV": null, "upper_mark_eV": -0.9}, "Am 5f": {"electrons_per_atom": 6.5, "centre_eV": -0.61, "lower_mark_eV": -1.4, "upper_mark_eV": -0.2}, "Se 4p": {"electrons_per_atom": 4.4, "centre_eV": -2.72, "lower_mark_eV": -5.2, "upper_mark_eV": -0.9}}, "states_at_the_fermi_level_per_eV_per_atom": 0.35, "mean_states_per_eV_per_atom_in_ranges_from_the_fermi_level": {"−1.5 to 0 eV": 1.22, "−0.3 to 0 eV": 0.89, "0 to 0.3 eV": 0.39, "0 to 1.5 eV": 0.11}, "shares_at_the_fermi_level_percent": {"Am 5f": 66, "Se 4p": 28, "Am 6d": 4, "the rest": 2}, "states_at_the_fermi_level_per_eV_per_atom_of_its_element": {"Am 6d": 0.09, "Am 5f": 1.39, "Se 4p": 0.15}}, "structure": {"origin_choice": 2, "cell": {"a": 6.275, "c": 8.662}, "sites": [["Rb", "2a", 0.25, 0.25, 0], ["Am", "2b", 0.25, 0.25, 0.5], ["Se", "8m", 0.1154, 0.8846, 0.293]], "relaxed_in": "r²SCAN+rVV10", "starting_structure": "a guess, made by putting other elements into another crystal's structure, with its cell estimated from like compounds, by learned potentials and a fit to DFT's volumes"}, "ground_state": {"method": "r²SCAN+rVV10", "program": "our DFT code", "energy_above_hull_meV_per_atom": 0, "magnetic_order": "ferromagnetic", "kind_of_order_is_decided_in_this_method": false}, "notes_on_the_results": {"notes": ["Part of Am 6d lies far down, among the s bands, which pull its lower mark down to −13.6 eV, and can pull its centre too, which comes out at −4.63 eV, so neither is given as a value.", "Within 1.5 eV of the Fermi level the density of states, per eV and atom and averaged over about 0.1 eV, is highest (2.08) at −0.65 eV. It stays above half of that from −0.83 to −0.18 eV. Within 1.5 eV of the Fermi level it is lowest (0.009) at +1.30 eV.", "The remaining notes are on the crystal's structure and ground state.", "The magnetic order is undecided, since the lowest states are too close to rank with confidence.", "Spin–orbit coupling takes the ground state's density of states at the Fermi level from 0.35 to 0.58 per eV per atom. So large a change may come from a sharp peak, and is then unreliable."]}, "run_times": {"this_property": ["Our DFT code, r²SCAN+rVV10 single point with density of states (12 atoms, 144 k-points, 968-point k-mesh for the density of states, spin-polarised): 39 s on 16 vCPUs (AMD EPYC)."]}}